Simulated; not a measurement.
{"formula": "YbZnF4", "space_group": "P2_1/c", "property": "Bader charges", "method": {"name": "r²SCAN, with Bader's analysis of the density", "program": "our DFT code", "known_error": "In our tests on over 100 crystals, our DFT code's and VASP's mean charges of an element differed by 0.01 e in the median, and by about 0.3 e at most, in perchlorates, where our DFT code's match a calculation with all the electrons."}, "notes": ["A Bader charge is not an oxidation state: in a salt it's usually smaller, and in an alloy it also counts how the atoms share the space.", "Our own script averages the atoms' charges, and gives any maximum of the density on a bond between two like atoms of a non-metal or metalloid to those atoms.", "The values leave out spin–orbit coupling.", "The remaining notes are on the crystal's structure and ground state.", "r²SCAN binds trivalent Yb too weakly, by about 0.6 eV for each Yb atom beyond its usual error, and divalent YbCl₂ by 0.4, in our tests against measurement. It also puts Yb's filled 4f levels too high, which narrows the gap of a compound of divalent Yb or closes it.", "r²SCAN can give a metal moments that are too large, or that the real one lacks, and can choose the wrong order."], "caution": "Some of these results are doubtful; see the notes after them.", "structure": {"cell": {"a": 6.572, "b": 6.785, "c": 7.841, "beta": 120.34}, "sites": [["Yb", "4e", 0.1867, 0.1288, 0.4183], ["Zn", "4e", 0.3641, 0.6157, 0.5832], ["F", "4e", 0.0862, 0.0315, 0.8651], ["F", "4e", 0.1464, 0.6556, 0.0478], ["F", "4e", 0.3206, 0.2408, 0.2255], ["F", "4e", 0.3952, 0.6221, 0.8624]], "relaxed_in": "r²SCAN", "starting_structure": "a guess, made by putting other elements into another crystal's structure, and relaxing or resizing it with learned potentials"}, "values": {"mean_charges_e": null}, "ground_state": {"method": "r²SCAN", "program": "our DFT code", "energy_above_hull_meV_per_atom": 112, "magnetic_order": "antiferromagnetic"}, "notes_on_the_results": {"notes": ["A run for this analysis departs from the ground state's: a moment differs by 1.03 μB. So one of the two isn't converged, or they are in different states. For that reason its figures, which follow, don't count as the crystal's values.", "Bader charges, in e, as each element's mean: Yb +2.07, Zn +1.15 and F −0.81.", "The atoms' regions have mean volumes, in Å³, of: Yb 12.6, Zn 13.0 and F 12.5.", "The remaining notes are on the crystal's structure and ground state.", "Another structure of this formula, one built by analogy in space group I4_1/a, lies 32 meV per atom below the crystal.", "Against the structure on which the magnetic orders were first compared, the lowest one's relaxation shifts atoms by up to 0.06 Å.", "The ground state's Fermi level lies less than 0.1 eV above a gap of about 0.6 eV, with 2 electrons between them for every 24 atoms.", "With an open 4f shell on Yb, the crystal may really have a gap: in our tests r²SCAN left none in NaYbS₂, to which HSE06 gave 2.2 eV."]}, "run_times": {"this_property": ["Our DFT code, r²SCAN single point with Bader charges, with its SCF unconverged (24 atoms, 300 k-points, spin-polarised): 12 min on 16 vCPUs (Intel Xeon).", "Our DFT code, r²SCAN single point with Bader charges (24 atoms, 300 k-points, spin-polarised): 2.0 h on 32 vCPUs (Intel Xeon).", "Together these used 67 vCPU-hours."]}}